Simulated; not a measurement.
{"formula": "KHgPd2F8", "space_group": "P-1", "property": "orbital make-up of the electronic states", "method": {"name": "r²SCAN, with Löwdin's projections of the states", "program": "our DFT code", "known_error": "In our tests on 61 crystals, our DFT code and VASP agreed within 0.05 eV on a centre and 1 point on a share nine times in ten, but another choice of orbitals often changes a share by 10 to 60% of itself, and typically moves a centre by 0.1 eV, or by 0.3 for an early metal's d and 0.7 for a metal's p."}, "notes": ["Our DFT code projects the states on free atoms' orbitals, made orthogonal by Löwdin's method, and our own script averages over energy, so counts and shares are approximate.", "A shell's centre is the mean energy of the middle 80% of its filled states, over all its element's atoms, and its marks are the means around their 10% and 90% points. Its count includes its share of the bonds, so a formally empty shell has one too.", "What a shell has below the lowest energy that is counted, as in the 2s bands of N, O and F, is left out, so its count can be short.", "Energies are from the Fermi level, and states are counted down to −12 eV, or −17 for K 3p and Hg 5d. A shell may have gaps between its marks, so its centre is a mean and needn't be a level. Weight in a distant band can pull a mark far out, and the centre too.", "Densities of states are of both spins, and are converged to about 5%, except beside narrow peaks and in dips. Those at the Fermi level are averaged over about 0.1 eV, so beside a steep edge they take in its tail.", "The empty d shell of K isn't projected on, though those of Ca, Sr and Ba are. So the other atoms' figures take in part of that weight, and can read up to about a fifth higher than they would beside one of those three.", "The rest of the states lies in shells that aren't named, such as most elements' outer s, or in no orbital, as between the atoms. Most metals' empty p shells aren't projected on, so their neighbours' counts and shares take in part of that weight.", "These states are calculated without spin–orbit coupling, which would split Hg 5d.", "The remaining notes are on the crystal's structure and ground state.", "Without a U, r²SCAN can turn an insulating oxide or halide with moments into a metal.", "r²SCAN can give a metal moments that are too large, or that the real one lacks, and can choose the wrong order."], "caution": "The crystal's structure or ground state is in some doubt; see the notes after the results.", "structure": {"cell": {"a": 4.289, "b": 5.333, "c": 8.186, "alpha": 83.5, "beta": 88.41, "gamma": 80.96}, "sites": [["K", "1a", 0, 0, 0], ["Hg", "1b", 0, 0, 0.5], ["Pd", "2i", 0.4933, 0.5025, 0.2738], ["F", "2i", 0.0959, 0.7366, 0.2993], ["F", "2i", 0.1107, 0.7336, 0.7458], ["F", "2i", 0.423, 0.275, 0.4754], ["F", "2i", 0.4352, 0.2859, 0.9256]], "relaxed_in": "r²SCAN", "starting_structure": "a calculated one from the Alexandria database"}, "values": {"filled_shells": {"K 3p": {"electrons_per_atom": 6.0, "centre_eV": -10.83, "lower_mark_eV": -10.9, "upper_mark_eV": -10.8}, "Hg 5d": {"electrons_per_atom": 9.9, "centre_eV": -5.26, "lower_mark_eV": -6.6, "upper_mark_eV": -2.9}, "Pd 4d": {"electrons_per_atom": 8.1, "centre_eV": -2.15, "lower_mark_eV": -5.8, "upper_mark_eV": -0.6}, "F 2p": {"electrons_per_atom": 5.6, "centre_eV": -4.01, "lower_mark_eV": -6.1, "upper_mark_eV": -1.8}}, "states_at_the_fermi_level_per_eV_per_atom": 0.19, "mean_states_per_eV_per_atom_in_ranges_from_the_fermi_level": {"−1.5 to 0 eV": 0.83, "−0.3 to 0 eV": 0.27, "0 to 0.3 eV": 0.26, "0 to 1.5 eV": 0.056}, "shares_at_the_fermi_level_percent": {"Pd 4d": 74, "F 2p": 19, "the rest": 7}, "states_at_the_fermi_level_per_eV_per_atom_of_its_element": {"Hg 5d": 0.005, "Pd 4d": 0.82, "F 2p": 0.054}}, "ground_state": {"method": "r²SCAN", "program": "our DFT code", "energy_above_hull_meV_per_atom": 72, "magnetic_order": "ferromagnetic", "kind_of_order_is_decided_in_this_method": false}, "notes_on_the_results": {"notes": ["Within 1.5 eV of the Fermi level the density of states, per eV and atom and averaged over about 0.1 eV, is highest (2.20) at −0.80 eV. It stays above half of that from −1.13 to −0.63 eV. Unaveraged, it is under 0.002, as in a gap or a very light band, from about +0.32 to +1.47 eV.", "The remaining notes are on the crystal's structure and ground state.", "The magnetic order is undecided, since the lowest states are too close to rank with confidence."]}, "run_times": {"this_property": ["Our DFT code, r²SCAN single point with density of states (12 atoms, 315 k-points, 1,664-point k-mesh for the density of states, spin-polarised): 2.4 min on 16 vCPUs (Intel Xeon)."]}}